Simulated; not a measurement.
{"material": "amorphous Sb₃₃Ge₃₀S₃₇", "nominal_atomic_percent": {"Ge": 30.0, "S": 37.0, "Sb": 33.0}, "how_its_cells_were_made": "A learned potential (a NEP) cooled 6 melts of about 100 atoms (starting temperature 1200 K) at 0.7 K/ps, under 0.3 GPa, and another, PET-MAD, annealed them. VASP, in r²SCAN+rVV10 without spin, then relaxed each glass's atoms and volume at 0 K. The melts were cooled under a load, which was chosen to bring six trial glasses near their measured densities. So fast a quench leaves more disorder than a real glass has, and the composition may really crystallise or unmix.", "cells": 6, "density": {"method": "The volume that VASP's r²SCAN+rVV10 gave after the learned potential's quench.", "known_error": "It was about 4% under the measured density in 32 chalcogenide glasses and films.", "g_per_cm3": 4.57}, "thermal_conductivity": {"method": "Calculated by the harmonic theory of Allen and Feldman, in r²SCAN+rVV10 without spin, by our plane-wave PAW DFT code. That relaxed each cell's atoms again at its volume, to 0.003 eV/Å, and found its force constants by perturbation theory, at 300 eV and Γ. They were interpolated to 4×4×4 wavevectors, with the long-ranged forces of the Born charges. Those forces are left out in cells 1, 2, 3, 4 and 5, and the levels there are smeared by 0.05 eV. A mode's diffusivity sums its couplings to the others by the heat flux, and we gave that sum's delta function a Gaussian's standard deviation of 0.45 to 0.49 meV, which is four spacings of the lower half of the modes. The modes have Bose–Einstein statistics, and the structure is frozen at every temperature. Anharmonicity, the long free paths of sound waves, any electrons' heat and a film's interfaces are left out.", "known_error": "It usually reads low, and it failed its check on changes. For about 35 chalcogenide glasses and films at room temperature, it gave a median of about 0.75 of the measured value, and 0.6 to 1.15 for eight in ten. Most bulk selenides read about 0.7, as did Ge₂Sb₂Te₅, the best-measured film, while one laboratory's films and two Te-rich glasses mostly read high. It followed the changes among bulk Ge–Ga–Se glasses, but among like tellurides it did worse than assuming none. Other temperatures are unchecked, and many such glasses soften or crystallise below 600 K.", "numerical_tests": "In tests on about ten chalcogenide cells, another k-point moved the value at 300 K by up to 4%, and the recommended 500 eV by about 1% at most. Leaving out the Born charges' forces lowered it by 2 to 6%. VASP's force constants, with our own sum, gave 7% more in one cell. Twice the atoms moved GeSe₂'s by −1 ± 3%.", "cautions": ["Some of these results are doubtful; see the notes after them."], "at_300_k_w_per_m_k": 0.181, "its_standard_error_over_the_cells": 0.004, "by_cell_at_300_k_w_per_m_k": {"1": 0.169, "2": 0.196, "3": 0.179, "4": 0.179, "5": 0.177, "6": 0.184}, "thermal_diffusivity_at_300_k_mm2_per_s": 0.125, "by_temperature_w_per_m_k": {"100 K": 0.16, "150 K": 0.171, "200 K": 0.176, "250 K": 0.179, "300 K": 0.181, "400 K": 0.182, "500 K": 0.183, "600 K": 0.183}, "notes_on_the_results": {"cautions": ["In cell 4, some interpolated modes away from Γ are imaginary, and are left out.", "Cell 5: Its response to a field was very uneven, or off by over 10% by the program's estimate, so it was run again without the field."]}}, "minimum_thermal_conductivity": {"method": "Cahill and Pohl's formula, for comparison, with the speeds of sound from Voigt's averages of VASP's r²SCAN+rVV10 elastic constants. For those a learned potential proposed how the ions follow a strain.", "known_error": "It reads high. For about 35 chalcogenides, the value at 300 K was a median 1.3 times the measured one, and 1.1 to 2.1 for eight in ten. Such cells' Young's moduli average about 14% under the measured ones, so the speeds are probably a little low.", "longitudinal_and_transverse_speeds_km_per_s": [2.96, 1.65], "at_300_k_w_per_m_k": 0.38, "at_high_temperature_w_per_m_k": 0.39}, "thermodynamics": {"method": "Our harmonic sums over the same r²SCAN+rVV10 modes of our DFT code, at constant volume.", "known_error": "They weren't checked against measurements. They leave out anharmonicity, expansion, the glass transition and the configurational entropy.", "heat_capacity_j_per_g_k": {"100 K": 0.217, "150 K": 0.266, "200 K": 0.292, "250 K": 0.306, "300 K": 0.315, "400 K": 0.324, "500 K": 0.329, "600 K": 0.332}, "vibrational_entropy_at_300_k_j_per_k_and_mole_of_atoms": 37.5, "zero_point_energy_mev_per_atom": 30.9}, "vibrations": {"method": "Our sums over the same harmonic r²SCAN+rVV10 modes and Allen–Feldman diffusivities of our DFT code, with the cells pooled. A participation ratio is 1 where all atoms share a mode's energy equally.", "known_error": "They weren't checked against measurements. In four cells of various glasses, VASP's wavenumbers agreed within about 5 cm⁻¹ (root mean square). So small a cell describes the lowest band poorly, and overstates a localised mode's participation ratio.", "columns": ["per cent of the modes", "their mean diffusivity in mm²/s", "per cent of the conductivity at 300 K", "their mean participation ratio at Γ", "per cent of the infrared intensity at Γ, by the Born charges of cell 6"], "by_wavenumber_per_cm": {"0 to 50": [11.3, 0.379, 36.5, 0.38, 1.8], "50 to 100": [23.0, 0.2, 38.9, 0.43, 7.2], "100 to 150": [19.1, 0.095, 15.1, 0.33, 14.0], "150 to 200": [14.2, 0.042, 4.8, 0.19, 7.9], "200 to 250": [8.1, 0.017, 1.1, 0.07, 12.0], "250 to 300": [8.0, 0.022, 1.3, 0.08, 13.0], "300 to 350": [9.0, 0.027, 1.7, 0.08, 21.9], "350 to 400": [6.8, 0.016, 0.7, 0.07, 21.3], "400 to 450": [0.7, 0.007, 0.0, 0.04, 1.0]}}, "run_times": ["r²SCAN+rVV10 relaxation, perturbation theory and Allen–Feldman sums in our DFT code, 5 runs (97 to 103 atoms): 528 to 752 s each on 16 vCPUs (AMD EPYC).", "r²SCAN+rVV10 relaxation, perturbation theory with a field and Allen–Feldman sums in our DFT code, 2 runs (97 to 103 atoms): 632 to 794 s each on 16 vCPUs (AMD EPYC)."]}